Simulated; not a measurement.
{"formula": "VOF2", "space_group": "Cc", "property": "orbital make-up of the electronic states", "method": {"name": "r²SCAN+U (U = 1 eV on V), with Löwdin's projections of the states", "program": "our DFT code", "known_error": "In our tests on eleven compounds of Cr to Ni, VASP's U, which acts on other orbitals than our DFT code's, gave the d states 1 to 9 points more of the valence edge, in one made the lowest empty state another band's, and moved the d states' centre up by up to 0.4 eV and the anion's p down by up to 0.6 in the five where those were compared, while another choice of orbitals often changes a share by 10 to 60% of itself."}, "notes": ["Our DFT code projects the states on free atoms' orbitals, made orthogonal by Löwdin's method, and our own script averages over energy, so counts and shares are approximate.", "A shell's centre is the mean energy of the middle 80% of its filled states, over all its element's atoms, and its marks are the means around their 10% and 90% points. Its count includes its share of the bonds, so a formally empty shell has one too.", "What a shell has below the lowest energy that is counted, as in the 2s bands of N, O and F, is left out, so its count can be short.", "Energies are from the valence-band top, and states are counted down to −12 eV. A shell may have gaps between its marks, so its centre is a mean and needn't be a level. Weight in a distant band can pull a mark far out, and the centre too.", "The U lowers the filled states of the shell that it acts on and raises the empty ones, so these figures depend on its size.", "The shares of the highest filled and the lowest empty state are means over any states that are degenerate with them. Those within 0.3 eV can differ, since a flatter band nearby can outweigh that state.", "The rest of the states lies in shells that aren't named, such as most elements' outer s, or in no orbital, as between the atoms. Most metals' empty p shells aren't projected on, so their neighbours' counts and shares take in part of that weight.", "The remaining notes are on the crystal's structure and ground state.", "In our tests on five chlorides and bromides, the gap in r²SCAN with a U was up to 1.5 eV too narrow. We have tested no fluoride, whose gap may be several eV too narrow.", "r²SCAN+U can choose the wrong magnetic order, or give one to a crystal that really has none.", "A U can give moments to a compound with one d electron that really has none, as it does the metal SrVO₃, and VO₂, whose ions really pair."], "caution": "The crystal's structure or ground state is in some doubt; see the notes after the results.", "values": {"filled_shells": {"V 3d": {"electrons_per_atom": 2.9, "centre_eV": -3.45, "lower_mark_eV": -6.2, "upper_mark_eV": -0.2}, "O 2p": {"electrons_per_atom": 4.6, "centre_eV": -3.47, "lower_mark_eV": -5.6, "upper_mark_eV": -2.3}, "F 2p": {"electrons_per_atom": 5.6, "centre_eV": -4.65, "lower_mark_eV": -6.3, "upper_mark_eV": -2.9}}, "shares_within_0.3_eV_of_the_valence_band_top_percent": {"V 3d": 80, "F 2p": 17, "O 2p": 1, "the rest": 1}, "shares_within_0.3_eV_of_the_conduction_band_bottom_percent": {"V 3d": 75, "O 2p": 19, "F 2p": 4, "the rest": 2}, "shares_of_the_highest_filled_state_percent": {"V 3d": 78, "F 2p": 16, "O 2p": 4, "the rest": 1}, "shares_of_the_lowest_empty_state_percent": {"V 3d": 79, "O 2p": 16, "F 2p": 3, "the rest": 2}, "other_spins_edge_below_the_valence_band_top_eV": 0.16, "other_spins_edge_above_the_conduction_band_bottom_eV": 0.33, "top_and_bottom_have_opposite_spins": false}, "structure": {"cell": {"a": 8.857, "b": 5.093, "c": 13.178, "beta": 90.46}, "sites": [["V", "4a", 0, 0.0117, 0], ["V", "4a", 0.1656, 0.4723, 0.1649], ["V", "4a", 0.3226, 0.0318, 0.8339], ["O", "4a", 0.1082, 0.2008, 0.0706], ["O", "4a", 0.2728, 0.2981, 0.2377], ["O", "4a", 0.3578, 0.2769, 0.9088], ["F", "4a", 0.0206, 0.301, 0.5765], ["F", "4a", 0.1541, 0.1151, 0.4084], ["F", "4a", 0.1819, 0.199, 0.7412], ["F", "4a", 0.3145, 0.4002, 0.5702], ["F", "4a", 0.4539, 0.2227, 0.3982], ["F", "4a", 0.4773, 0.0978, 0.7353]], "relaxed_in": "r²SCAN+U (U = 1 eV on V)", "starting_structure": "a calculated one from the Materials Project"}, "ground_state": {"method": "r²SCAN+U", "program": "our DFT code", "energy_above_hull_meV_per_atom": 19, "magnetic_order": "ferrimagnetic"}, "notes_on_the_results": {"notes": ["The remaining notes are on the crystal's structure and ground state.", "The crystal lies 19 meV per atom above another structure of this formula, one from our own calculations in space group Cc too but with its atoms arranged differently.", "The electrons with a U may settle in several states, and this is the lowest that a search found in this cell."]}, "run_times": {"this_property": ["Our DFT code, r²SCAN+U single point with density of states (24 atoms, 108 k-points, 845-point k-mesh for the density of states, spin-polarised): 4.0 min on 16 vCPUs (AMD EPYC)."]}}